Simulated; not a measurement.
{"material": "amorphous SiO₂/largely crystalline HfO₂ with an oxide layer of 50% Ga and 50% Li", "family": "dipole layers between amorphous silica and largely crystalline hafnia", "design": {"dopant": "Li", "codopant": "Ga", "share": 50}, "added_cations_1e14_per_cm2": {"Ga": 3.63, "Li": 3.63}, "method": "Learned potentials made this structure. NEP89 quenched the two films, and PET-MAD relaxed them, and then, with every mass set to 25 u, melted the middle of the stack at 5000 K, held it at 3200 K for 4.5 ps, cooled it to 1400 K in 9 ps and then to 100 K, and relaxed it. r²SCAN at 500 eV (PAW, Γ point, dipole correction) then relaxed it for up to 12 steps, towards 0.12 eV/Å. Atoms tagged 0 stayed where the potentials put them, and those tagged 2 moved as one body. The undoped stacks' and crystalline oxides' values were calculated beforehand in the DFT code, with the same PAW files. A threshold shift is the vacuum step of a blank, which is the same stack with a layer of HfO₂, less this stack's.", "check_against_measurements": "This method missed its check: for six elements, differences between mean shifts were 0.32 V off, where 0.25 was allowed and predicting no change gives 0.44. That supports a large change's direction, and not its size. The other quantities are unchecked. No measured shift was compared for Ga. No measured shift was compared for Li.", "limits": "There is no silicon channel, gate metal or fixed charge, and the layer was put at the interface by hand. The potentials have no explicit long-range electrostatics. PET-MAD's energies favour large dipoles more than r²SCAN's do, so it probably exaggerates differences between layers. The slab's free faces can set its gap. The melt's height is fixed by an assumed volume for each oxide, which the added thickness mostly repeats.", "note": "This is one small glass. Its step scatters from glass to glass by 0.6 to 1.2 V, depending on the layer, so only the mean of many is a prediction. A state's shares are as the DFT code divides it among the atoms, and another division would give other shares.", "zero_of_the_shifts": "The blank only adds HfO₂ to HfO₂, which should shift nothing, yet its vacuum step lies 0.26 ± 0.05 V from that of the stack with no layer, for an unknown cause. So the zero of these shifts is unsure by about that much, and those from the blank were mostly more negative than the measured ones.", "threshold_shift_of_all_cells_V": {"mean": -0.603, "standard_error": 0.082, "cells": 127, "mean_from_the_stack_with_no_layer": -0.336}, "r2SCAN": {"vacuum_step_hafnia_less_silica_eV": 0.617, "slab_gap_eV": 3.366, "highest_filled_state_shares": {"Si": 0.0, "O": 0.96, "Hf": 0.04, "Li": 0.0, "Ga": 0.0}, "lowest_empty_state_shares": {"Si": 0.12, "O": 0.59, "Hf": 0.1, "Li": 0.02, "Ga": 0.17}, "threshold_shift_V": -2.592, "largest_force_left_eV_per_angstrom": 0.109, "dopants": {"Ga": {"effective_coordination_number": 4.29, "oxygen_bond_angstrom": 1.897, "share_of_its_oxygens_on_Si": 0.56, "share_of_its_oxygens_on_Hf": 0.56}, "Li": {"effective_coordination_number": 3.34, "oxygen_bond_angstrom": 1.949, "share_of_its_oxygens_on_Si": 0.64, "share_of_its_oxygens_on_Hf": 0.57}}, "Si_O_Si_bridges": 39, "oxygens_on_one_Si": 18, "O_O_bonds": 0}, "structure_from_the_learned_potentials": {"cell_angstrom": [10.5, 10.5, 28.0], "elements": "Si Si O O O Si O Si Si O O Si O O Si O O O O O O Si O O Si Si Si Si O O O Si O O O O Si O Si O O O O O Si O O O Si O O Si O Si O O Si O O O Si O Si O O O O O Si O Si O O O O Hf O Hf O Hf O O Hf O Hf Hf O O Hf O O O Hf O Hf O Hf O O O Hf O Hf O Hf Hf O Hf O O O O O O O O O O O O Hf O O O O Hf Hf O O Hf O O O Hf Hf Hf O Hf O O Hf O O O Li O Ga O Li Ga O O O Ga Li O Li O O Ga", "tags": "0110110001000111101101101011110110011101111111001001001110100000110001002121111122221222211212122111112211122121112121212212121212222122211122111111111111111111", "positions_angstrom": [[5.265, 9.789, 6.23], [7.536, 5.772, 9.273], [6.734, 8.465, 14.536], [4.364, 3.748, 6.634], [8.584, 5.24, 10.42], [6.723, 6.875, 14.454], [2.082, 4.79, 7.285], [4.171, 7.804, 8.243], [0.012, 1.104, 6.957], [3.396, 9.778, 11.997], [4.382, 6.175, 7.962], [0.307, 8.926, 5.965], [2.952, 1.602, 7.44], [1.576, 9.591, 13.81], [8.988, 9.274, 10.978], [6.83, 0.526, 12.563], [6.953, 2.351, 10.57], [5.263, 8.869, 7.607], [10.191, 3.603, 11.584], [10.008, 8.09, 14.282], [6.665, 4.502, 8.755], [3.965, 9.901, 10.474], [1.789, 2.924, 9.196], [0.81, 10.486, 6.068], [10.454, 9.507, 13.643], [8.231, 9.89, 6.202], [2.68, 8.706, 12.995], [6.663, 7.476, 11.62], [5.531, 6.046, 15.253], [9.848, 0.26, 14.42], [0.596, 0.721, 8.455], [6.799, 0.75, 10.978], [0.049, 2.978, 14.373], [3.448, 6.298, 5.594], [4.139, 8.991, 5.304], [8.068, 8.239, 11.78], [4.249, 1.718, 14.18], [8.123, 10.491, 10.362], [2.056, 1.378, 8.773], [2.781, 1.735, 14.824], [9.576, 8.356, 9.734], [10.178, 9.63, 12.002], [6.564, 6.763, 10.15], [5.642, 4.195, 13.233], [10.153, 4.712, 10.367], [3.168, 4.772, 12.565], [1.498, 8.148, 5.174], [10.365, 4.466, 8.761], [9.904, 3.909, 13.195], [6.758, 9.815, 5.543], [2.825, 8.132, 7.385], [5.985, 3.307, 9.666], [8.307, 6.558, 8.054], [2.994, 7.885, 5.777], [3.899, 8.408, 9.733], [2.863, 0.398, 9.765], [4.428, 3.803, 12.245], [8.932, 0.849, 6.593], [0.776, 5.801, 10.728], [9.318, 9.075, 5.276], [3.603, 5.219, 6.855], [0.397, 2.699, 6.846], [4.455, 2.186, 7.241], [5.073, 0.924, 6.404], [4.939, 3.986, 10.709], [1.949, 7.579, 12.09], [5.297, 2.321, 8.64], [10.45, 8.149, 7.383], [1.056, 3.74, 7.955], [5.407, 0.147, 10.347], [9.045, 8.014, 8.213], [8.076, 9.159, 7.635], [2.094, 5.726, 22.766], [9.087, 7.862, 17.221], [9.09, 5.726, 22.763], [7.354, 3.226, 18.553], [6.058, 1.837, 17.93], [3.914, 3.192, 18.595], [2.341, 5.487, 15.247], [7.298, 8.908, 17.978], [9.083, 2.916, 22.822], [2.089, 0.475, 22.772], [0.341, 1.767, 22.4], [0.345, 0.514, 20.817], [9.474, 1.331, 16.043], [9.096, 9.605, 21.303], [9.095, 0.477, 22.774], [0.34, 3.24, 21.014], [3.842, 7.016, 22.399], [4.95, 0.255, 14.451], [9.168, 2.339, 17.893], [5.591, 8.166, 22.826], [6.23, 0.879, 16.23], [5.587, 0.475, 22.759], [2.817, 7.381, 15.945], [7.35, 0.508, 20.816], [2.093, 4.353, 21.295], [0.975, 2.566, 16.684], [10.451, 4.972, 16.67], [9.002, 9.402, 19.144], [6.873, 3.932, 14.918], [5.728, 9.352, 19.252], [9.087, 4.351, 21.297], [7.328, 5.762, 20.816], [0.13, 3.737, 18.291], [4.002, 9.173, 18.279], [7.751, 2.191, 15.411], [5.585, 4.356, 21.299], [2.094, 2.918, 22.823], [5.598, 9.624, 16.899], [2.092, 8.168, 22.824], [6.692, 7.003, 17.935], [3.433, 1.327, 17.841], [2.958, 9.446, 16.465], [7.346, 8.486, 21.014], [2.026, 3.846, 19.055], [5.587, 5.724, 22.777], [8.966, 4.516, 19.15], [3.83, 0.506, 20.811], [4.014, 7.284, 17.529], [5.592, 9.597, 21.295], [5.584, 2.916, 22.823], [6.962, 4.353, 16.937], [3.843, 8.482, 21.006], [8.014, 6.074, 15.054], [3.837, 1.766, 22.392], [2.192, 0.792, 16.461], [3.839, 3.23, 20.998], [5.496, 8.496, 11.949], [7.341, 7.015, 22.4], [0.345, 8.486, 21.004], [0.346, 5.763, 20.811], [7.334, 3.236, 21.004], [0.224, 8.951, 18.234], [0.345, 7.02, 22.394], [2.093, 9.604, 21.297], [3.846, 5.759, 20.815], [9.81, 6.8, 15.769], [1.02, 7.595, 16.771], [2.074, 9.276, 19.054], [7.337, 1.769, 22.395], [9.097, 8.166, 22.826], [4.154, 4.492, 17.203], [5.641, 4.106, 19.249], [0.989, 7.675, 10.395], [3.547, 7.932, 14.124], [5.474, 5.804, 17.26], [5.248, 2.577, 15.175], [7.898, 6.189, 19.127], [1.16, 4.076, 15.448], [6.706, 6.41, 12.846], [8.314, 3.965, 13.421], [4.128, 2.241, 12.641], [1.642, 5.796, 12.376], [4.024, 5.312, 14.3], [0.347, 0.026, 17.046], [7.22, 4.638, 12.118], [8.011, 0.0, 16.687], [0.226, 5.321, 13.512], [5.939, 9.626, 13.351]]}, "structure_after_r2SCAN": {"cell_angstrom": [10.5, 10.5, 28.0], "elements": "Si Si O O O Si O Si Si O O Si O O Si O O O O O O Si O O Si Si Si Si O O O Si O O O O Si O Si O O O O O Si O O O Si O O Si O Si O O Si O O O Si O Si O O O O O Si O Si O O O O Hf O Hf O Hf O O Hf O Hf Hf O O Hf O O O Hf O Hf O Hf O O O Hf O Hf O Hf Hf O Hf O O O O O O O O O O O O Hf O O O O Hf Hf O O Hf O O O Hf Hf Hf O Hf O O Hf O O O Li O Ga O Li Ga O O O Ga Li O Li O O Ga", "tags": "0110110001000111101101101011110110011101111111001001001110100000110001002121111122221222211212122111112211122121112121212212121212222122211122111111111111111111", "positions_angstrom": [[5.265, 9.789, 6.23], [7.512, 5.791, 9.268], [6.73, 8.538, 14.471], [4.364, 3.748, 6.634], [8.562, 5.278, 10.406], [6.735, 6.948, 14.409], [2.082, 4.79, 7.285], [4.171, 7.804, 8.243], [0.012, 1.104, 6.957], [3.363, 9.827, 11.968], [4.382, 6.175, 7.962], [0.307, 8.926, 5.965], [2.952, 1.602, 7.44], [1.564, 9.703, 13.794], [8.967, 9.348, 10.948], [6.795, 0.544, 12.551], [6.9, 2.405, 10.593], [5.263, 8.869, 7.607], [10.17, 3.636, 11.547], [10.023, 8.175, 14.261], [6.665, 4.502, 8.755], [3.982, 9.906, 10.468], [1.792, 2.923, 9.189], [0.81, 10.486, 6.068], [10.434, 9.584, 13.6], [8.231, 9.89, 6.202], [2.644, 8.775, 12.982], [6.635, 7.544, 11.579], [5.543, 6.098, 15.16], [9.759, 0.356, 14.275], [0.596, 0.721, 8.455], [6.778, 0.797, 10.979], [-0.018, 3.056, 14.303], [3.448, 6.298, 5.594], [4.139, 8.991, 5.304], [8.028, 8.32, 11.721], [4.168, 1.803, 14.032], [8.126, 10.588, 10.343], [2.056, 1.378, 8.773], [2.686, 1.85, 14.641], [9.554, 8.408, 9.714], [10.19, 9.651, 11.945], [6.543, 6.808, 10.11], [5.537, 4.32, 13.109], [10.135, 4.76, 10.358], [3.064, 4.823, 12.42], [1.498, 8.148, 5.174], [10.365, 4.466, 8.761], [9.828, 3.985, 13.142], [6.758, 9.815, 5.543], [2.825, 8.132, 7.385], [5.95, 3.336, 9.658], [8.307, 6.558, 8.054], [2.994, 7.885, 5.777], [3.905, 8.416, 9.722], [2.876, 0.391, 9.735], [4.34, 3.887, 12.129], [8.932, 0.849, 6.593], [0.72, 5.881, 10.711], [9.318, 9.075, 5.276], [3.603, 5.219, 6.855], [0.397, 2.699, 6.846], [4.455, 2.186, 7.241], [5.073, 0.924, 6.404], [4.85, 4.062, 10.59], [1.866, 7.659, 12.108], [5.297, 2.321, 8.64], [10.45, 8.149, 7.383], [1.056, 3.74, 7.955], [5.41, 0.173, 10.312], [9.045, 8.014, 8.213], [8.076, 9.159, 7.635], [2.162, 6.166, 22.443], [9.112, 7.825, 17.243], [9.158, 6.165, 22.44], [7.428, 3.373, 18.434], [6.004, 2.074, 17.855], [4.003, 3.257, 18.361], [2.286, 5.538, 15.017], [7.316, 9.049, 17.819], [9.151, 3.356, 22.499], [2.156, 0.915, 22.449], [0.409, 2.207, 22.077], [0.412, 0.953, 20.494], [9.41, 1.393, 15.934], [9.164, 10.044, 20.98], [9.162, 0.916, 22.451], [0.408, 3.68, 20.691], [3.91, 7.455, 22.075], [4.823, 0.33, 14.343], [9.162, 2.416, 17.798], [5.659, 8.605, 22.502], [6.1, 1.023, 16.173], [5.655, 0.915, 22.436], [2.836, 7.377, 15.875], [7.417, 0.948, 20.493], [2.16, 4.793, 20.972], [0.988, 2.57, 16.582], [10.506, 4.996, 16.537], [9.058, 9.706, 18.868], [6.798, 4.012, 14.82], [5.77, 9.707, 18.982], [9.155, 4.79, 20.974], [7.396, 6.202, 20.493], [0.201, 3.763, 18.174], [4.038, 9.228, 18.097], [7.666, 2.28, 15.346], [5.652, 4.795, 20.976], [2.162, 3.357, 22.5], [5.568, 9.691, 16.683], [2.16, 8.607, 22.501], [6.632, 7.18, 17.759], [3.554, 1.414, 17.455], [2.96, 9.435, 16.301], [7.414, 8.926, 20.69], [2.123, 3.983, 18.789], [5.655, 6.163, 22.454], [9.042, 4.732, 18.864], [3.898, 0.946, 20.488], [3.988, 7.307, 17.469], [5.66, 10.037, 20.972], [5.652, 3.355, 22.5], [7.034, 4.474, 16.785], [3.911, 8.922, 20.683], [8.047, 6.182, 14.977], [3.904, 2.206, 22.069], [2.173, 0.779, 16.249], [3.907, 3.67, 20.675], [5.456, 8.558, 11.887], [7.409, 7.455, 22.077], [0.412, 8.926, 20.68], [0.414, 6.203, 20.488], [7.402, 3.675, 20.681], [0.262, 9.026, 18.127], [0.412, 7.459, 22.071], [2.161, 10.043, 20.974], [3.914, 6.199, 20.492], [9.842, 6.828, 15.72], [1.051, 7.62, 16.699], [2.123, 9.611, 18.801], [7.405, 2.209, 22.071], [9.165, 8.605, 22.503], [4.167, 4.514, 16.933], [5.687, 4.492, 18.923], [0.868, 7.756, 10.49], [3.554, 7.979, 14.047], [5.509, 5.811, 17.246], [5.182, 2.653, 15.012], [8.061, 6.399, 18.693], [1.196, 4.069, 15.348], [6.713, 6.482, 12.792], [8.235, 4.016, 13.336], [4.096, 2.307, 12.485], [1.56, 5.875, 12.401], [4.045, 5.425, 14.136], [0.318, 0.028, 16.815], [7.152, 4.74, 12.071], [7.919, 0.119, 16.546], [0.076, 5.429, 13.431], [5.858, 9.666, 13.338]]}, "run_times": ["melt and quench of 2 cells with the learned potential PET-MAD, 64 runs (160 atoms): 3,092 to 6,317 s each on 4 vCPUs (AMD EPYC, Intel Xeon).", "r²SCAN relaxation, 128 runs (160 atoms): 94 to 675 s each on 16 vCPUs (AMD EPYC, Intel Xeon).", "HSE06 single point, 4 runs (160 atoms): 408 to 799 s each on 16 vCPUs (AMD EPYC, Intel Xeon)."]}